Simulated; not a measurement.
{"formula": "La2RuIn3", "space_group": "P6_3/mmc", "property": "Mössbauer parameters", "of": {"nucleus": "99Ru"}, "method": {"name": "r²SCAN", "program": "dft", "known_error": "In our tests its isomer shifts missed 11 measured ones by 0.06 mm/s on average, of a range of 1.9."}, "notes": ["The parameters are for atoms at rest. Velocities are for the γ ray of 89.4 keV. The coupling is eQVzz, for the excited level's tabulated quadrupole moment Q of +231 mb (Stone, IAEA, INDC(NDS)-0833, 2021).", "The isomer shift is against Ru metal, from the density at the nucleus by a straight line that is fitted to the measured shifts of 11 sites. Four of those are complex ions, which we calculated in salts of our own choice. We haven't compared this nucleus's calculated couplings with measured ones.", "Spin–orbit coupling is left out, which can move the gradients at and beside In. In our tests it moved some heavy elements' by next to nothing, and Bi's in Bi₂Se₃ by over half."], "values": {"sites": {"Ru": {"isomer_shift_mm_per_s": -0.56, "quadrupole_coupling_mm_per_s": 0.33, "Vzz_1e21_V_per_m2": 4.28, "asymmetry": 0, "Vzz_axis": "along c"}}}, "structure": {"cell": {"a": 5.996, "c": 9.415}, "sites": [["La", "4f", "1/3", "2/3", 0.0504], ["Ru", "2a", 0, 0, 0], ["In", "6h", 0.8376, 0.6752, 0.25]], "relaxed_in": "r²SCAN", "starting_structure": "a calculated one from the Alexandria database"}, "ground_state": {"method": "r²SCAN", "program": "dft", "energy_above_hull_meV_per_atom": 66, "magnetic_order": "none"}, "notes_on_the_results": {"notes": ["By Löwdin's projections, Ru's d orbitals hold 7.44 electrons, and dxy + dx²−y² − (dxz + dyz)/2 − dz² is +0.16, with z along the axis of Vzz. These counts move charge from anions to cations, so they compare only between sites with like neighbours, and to about 0.03 electron. A positive imbalance makes Vzz more positive, but uneven p orbitals, which aren't counted, often outweigh it."]}, "run_times": {"this_property": ["r²SCAN single point with electric field gradients (12 atoms, 847 k-points): 11 s on 16 vCPUs (Intel Xeon).", "r²SCAN single point with electric field gradients (12 atoms, 486 k-points): 34 s on 4 vCPUs (Intel Xeon).", "r²SCAN single point (12 atoms, 486 k-points): 64 s on 4 vCPUs (Intel Xeon).", "Together these used 9.5 vCPU-minutes."]}}